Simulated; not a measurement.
{"formula": "GdIr2B2", "space_group": "Fddd", "property": "magnetic ground state among collinear orders", "method": {"name": "r²SCAN", "program": "dft", "known_error": "On compounds whose moments are Gd's in our tests, it told rightly whether a magnet has a net moment or is an antiferromagnet in 74 of 88, and gave a net moment to 14 of the 68 antiferromagnets. Its competing phases and elements may have used one too. Put on one zero, their energies agreed within 0.13 meV per atom in nine of ten, but about one magnetic run in fifty ended in another state."}, "notes": ["The moments are spins alone, and a site's is that within a sphere whose radius is about 0.4 of its atom's shortest bond.", "The values with spin–orbit coupling rest on a further run, with no atom moved and the spins started along c. All the others leave it out.", "The polarisation is averaged over about 0.1 eV.", "r²SCAN can choose the wrong magnetic order in a metal."], "caution": "Some of these results are doubtful; see the notes after them.", "values": {"magnetic_order": "ferromagnetic", "kind_of_order_is_decided_in_this_method": true, "net_moment_μB_per_formula_unit": 7.33, "magnetisation_T": 1.16, "site_moments_μB": {"Gd": 7.1}, "spin_polarisation_at_fermi_level_percent": 23, "with_spin_orbit": {"sizes_of_spin_moments_μB": {"Gd": 7.07}, "net_spin_moment_μB_per_formula_unit": 7.3}, "without_it_on_the_same_k_points": {"sizes_of_spin_moments_μB": {"Gd": 7.11}, "net_spin_moment_μB_per_formula_unit": 7.35}, "list_of_orders": [{"order": "parallel spins", "energy_meV_per_magnetic_atom": 0}, {"order": "spins opposed in half of the Gd–Gd pairs at 3.85 Å, none at 5.51 Å and all at 6.12 Å", "energy_meV_per_magnetic_atom": 6.7}, {"order": "spins opposed in 1/4 of the Gd–Gd pairs at 3.85 Å, half at 5.51 Å and half at 6.12 Å", "energy_meV_per_magnetic_atom": 11.2}, {"order": "spins opposed in 3/4 of the Gd–Gd pairs at 3.85 Å, half at 5.51 Å and half at 6.12 Å", "energy_meV_per_magnetic_atom": 11.5}, {"order": "spins opposed in all of the Gd–Gd pairs at 3.85 Å, none at 5.51 Å and none at 6.12 Å", "energy_meV_per_magnetic_atom": 19.9}]}, "structure": {"origin_choice": 2, "cell": {"a": 5.892, "b": 9.313, "c": 10.707}, "sites": [["Gd", "8a", 0.125, 0.125, 0.125], ["Ir", "16g", 0.125, 0.125, 0.4964], ["B", "16f", 0.125, 0.4449, 0.125]], "relaxed_in": "r²SCAN", "starting_structure": "a measured one from the Crystallography Open Database"}, "ground_state": {"method": "r²SCAN", "program": "dft", "energy_above_hull_meV_per_atom": 0}, "notes_on_the_results": {"notes": ["By their coarse meshes of k-points, the list's energies can be several meV off.", "This is the lowest state found from seven collinear starts. The list's distances and energies, per Gd, are from rougher runs with fewer k-points, on the structure relaxed from parallel spins. With the two compared states relaxed and with the full k-points, the best other state lies 6.1 meV per Gd higher. The list leaves out further states, from +13.3 up."]}}